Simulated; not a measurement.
{"subject": "InGaZnO₄ with Sn on 25% of the Zn sites (3.1×10²¹ cm⁻³)", "series": ["Dopants on 25% of the Zn sites of InGaZnO₄ (3.1×10²¹ cm⁻³)", "Sn on Zn in InGaZnO₄"], "host": {"name": "InGaZnO₄", "space_group": "R3m", "conventional_vectors_ang": {"a": [-1.655, 2.867, 0.0], "b": [3.311, 0.0, 0.0], "c": [0.0, 0.0, -25.765]}, "about": "Its lattice was relaxed beforehand in our DFT code, with r²SCAN. It's a crystal with its Ga and Zn in separate layers. Real IGZO has those mixed, and in transistors is mostly amorphous.", "conduction_edge_at": "Γ", "valence_edge_at": "0.33 of the way from Γ to Z"}, "cell": {"about": "One neutral dopant in a periodic cell with the undoped lattice, so the dopants form an ordered array, all of them substitutional, with no pairs, clusters or compensating defects. It doesn't show whether so much can be dissolved, or how much of it would be active in a real sample. In particular, one neutral dopant can't form a negative DX centre by taking another's electron.", "formula": "Zn3In4Ga4O16Sn", "nearest_dopants_apart_ang": 6.6, "vectors_ang": [[-3.311, 5.734, 0.0], [6.621, 0.0, 0.0], [0.0, -3.823, -8.588]]}, "structure": {"method": "r²SCAN in VASP 6.6.1 (our patched build), on a k-mesh of 4×4×4, shifted off Γ, with our own optimiser. PBEsol first relaxed 6 starts with no symmetry in a cell of 63 atoms: the dopant on its site, with its neighbours moved out or in, with a bond broken in either of two ways, and shaken. r²SCAN then relaxed the lowest few there, each with the symmetry that it nearly had, and the best once more with no symmetry and a bond stretched. That search was repeated in a cell of 28 atoms, where free electrons cost more, and its best form, if new, was tried too. The lowest, and up to five others that might be lower at this concentration, were then relaxed in this cell. A form with less symmetry is taken only if it's lower by about 0.03 eV. In r²SCAN, a dopant whose valence differs from the replaced atom's began with a moment, and unless one is given lost it, or was lower without it. A hybrid's own relaxation, which wasn't run, might trap a carrier that this leaves free.", "known_error": "The search can miss a lower form for a dopant with two or more spare electrons. ", "site": "Zn site, beside 4 O", "point_group": "m", "keeps_the_site's_symmetry": false, "dopant's_move_ang": 0.27, "bonds_ang": ["O 2.118", "O 2.118", "O 2.165", "O 2.353"], "the_replaced_atom's_bonds_ang": ["O 1.969", "O 1.993", "O 1.993", "O 1.993"], "atoms_near_the_dopant_ang": ["Sn 0.000 0.000 0.000", "O 1.614 -1.220 0.625", "O -1.614 -1.220 0.625", "O 0.000 -0.413 -2.126", "O 0.000 2.192 0.854", "O 0.000 -0.165 2.436", "Zn -1.696 2.625 0.019", "Zn 1.696 2.625 0.019", "Ga 0.000 1.773 2.676", "Ga 1.630 -1.200 2.616", "Ga -1.630 -1.200 2.616"], "other_forms": [{"energy_over_it_eV": 0.05, "site": "Zn site, beside 4 O", "point_group": "3m", "keeps_the_site's_symmetry": true, "dopant's_move_ang": 0.03, "bonds_ang": ["O 2.168", "O 2.168", "O 2.168", "O 2.205"]}], "notes": ["Here the host is distorted throughout the cell, which changes its bands too.", "Another site or form lies close, and the other methods might prefer it."]}, "lattice_strain": {"method": "r²SCAN in VASP 6.6.1 (our patched build): the doped cell's stress, less the undoped cell's and corrected for the plane waves' cutoff and the forces left on its atoms, over the host's stiffness. This is the strain that would free the cell, to first order, averaged over the dopant's orientations. It includes the free carriers' own effect. The bands below are at the undoped lattice, and the gap's further change is the undoped host's under this strain, in r²SCAN.", "known_error": "Against measured lattices, for 17 dopants in Si, Ge, diamond, GaAs, GaSb and two oxides, the median error in the strain over the dopants' density was 0.25 Å³, or 9%, with every sign right, which passed our check. In those oxides, Nb's in SrTiO₃ was 1% too large, and Sn's in In₂O₃ 37% too small. It has no layered host.", "mean_linear_strain_percent": 1.083, "by_axis_percent": {"across c": 0.545, "along c": 2.159}, "linear_strain_over_the_dopants'_density_ang3": 3.53, "gap's_further_change_eV": -0.153}, "bands": {"method": "Each method is a self-consistent run in VASP 6.6.1 (our patched build) on the structure above, with a Gaussian smearing of 0.08 eV and no spin–orbit coupling. Our own script unfolds its orbitals by projecting them on the host's Bloch states. A doped cell's band edge is where most of the weight of the host's edge state has gone, so the dopant's own states may lie in the gap beyond it. Where the dopant splits degenerate states, an edge or valley is the mean of those that fold onto one k-point of the cell. Changes are from the same cell with no dopant, and an edge's own shift is against the mean potential at the cores of the host's atoms beyond the dopant's neighbours. A share on an atom is that of the weight within all the atoms' spheres. Carriers count as free where over half of their orbital (or 35%, if that gives a whole number of them) lies on the host's few states nearest the edge, or nearly all on its nearest dozen, and the edge itself holds some. Two filled orbitals that share one such state evenly count as one. The plane waves reach 430 eV, with the PAW files Ga_d_GW, In_d_GW, O_GW, Sn_d and Zn_GW. Levels are from the doped cell's valence edge, and their ranges are over the k-points that were run. The dopant's own are the states with over a quarter of their weight on it, within the energies that were looked at. For these levels, an edge that isn't well defined is taken as the undoped cell's, aligned by the potential at the cores, or, in a cell with no free carriers or partly filled band, as its lowest empty level, if that is higher.", "known_error": "Which of a dopant's carriers are bound, and its own levels, weren't checked against measurements, and one dopant in a cell can't be a mixture of charge states. Mo on 6.25% of In₂O₃'s In sites has no free electrons here in HSE06, though measured Mo-doped films have 2 to 5×10²⁰ cm⁻³. In our tests on F in ZnO and Al in Si, a cutoff of 620 eV with finer grids moved the meta-GGAs' change of gap, Fermi level and mass by at most 1%. For Al in 54 atoms of Si, a finer k-mesh moved HSE06's by 3%, 1% and under 1%. The array's shape matters. For 147 dopants in two shapes of cell, scaled to one concentration, r²SCAN's change of gap differed by a median of 0.012 eV (28% of it), and for one in ten by over 0.04 eV, or more than its own size. ", "HSE06, a screened hybrid": {"k_mesh": "3×3×3, through Γ", "spin": "It was run without spin.", "outcome": "It gives no free carriers.", "undoped_gap_eV": 2.996, "conduction_edge": {"note": "It isn't well defined, since the dopant spreads its weight over levels that lie well apart.", "split_between": [{"shift_eV": -1.365, "weight_percent": 64}, {"shift_eV": 1.421, "weight_percent": 33}]}, "valence_edge": {"note": "It isn't well defined, since the dopant spreads its weight over levels that lie well apart.", "split_between": [{"shift_eV": -0.505, "weight_percent": 17}, {"shift_eV": -0.331, "weight_percent": 25}, {"shift_eV": -0.155, "weight_percent": 20}]}, "gap_between_the_cell's_filled_and_empty_bands_at_the_k_points_run_eV": 1.327, "impurity_bands_in_the_gap": [{"range_at_its_few_k_points_eV": [1.63, 2.96], "on_the_dopant_percent": 33, "on_its_neighbours_percent": 45, "can_hold_electrons": 2}], "dopant's_own_levels": [{"shell": "s", "range_at_its_few_k_points_eV": [2.57, 2.96], "on_the_dopant_percent": 34}], "energies_looked_at_eV": [-1.3, 7.8], "notes": ["Its k-mesh is too coarse to give a wide band's mean level or filling, and may part one such band into several entries."]}, "r²SCAN, a meta-GGA": {"k_mesh": "6×6×6, shifted off Γ", "spin": "It was run without spin.", "outcome": "It gives no free carriers.", "undoped_gap_eV": 1.748, "conduction_edge": {"note": "It isn't well defined, since the dopant spreads its weight over levels that lie well apart.", "split_between": [{"shift_eV": -0.822, "weight_percent": 73}, {"shift_eV": 1.546, "weight_percent": 24}]}, "valence_edge": {"shift_eV": -0.324, "weight_kept_percent": 53, "on_the_dopant_percent": 0.6, "split_between": [{"shift_eV": -0.68, "weight_percent": 9}, {"shift_eV": -0.394, "weight_percent": 29}, {"shift_eV": -0.238, "weight_percent": 24}]}, "gap_between_the_cell's_filled_and_empty_bands_at_the_k_points_run_eV": 0.698, "impurity_bands_in_the_gap": [{"range_eV": [1.25, 2.69], "filled_percent": 100, "on_the_dopant_percent": 29, "on_its_neighbours_percent": 45, "can_hold_electrons": 2}], "dopant's_own_levels": [{"shell": "s", "lies": "in the gap", "mean_eV": 2.47, "range_eV": [2.01, 2.69], "filled_percent": 100, "on_the_dopant_percent": 30}], "energies_looked_at_eV": [-1.2, 6.9]}, "TASK, a meta-GGA made for band gaps": {"k_mesh": "6×6×6, shifted off Γ", "spin": "It was run without spin.", "outcome": "It gives no free carriers.", "undoped_gap_eV": 2.669, "conduction_edge": {"note": "It isn't well defined, since the dopant spreads its weight over levels that lie well apart.", "split_between": [{"shift_eV": -1.258, "weight_percent": 60}, {"shift_eV": 1.237, "weight_percent": 36}]}, "valence_edge": {"shift_eV": -0.309, "weight_kept_percent": 56, "on_the_dopant_percent": 0.7, "split_between": [{"shift_eV": -0.39, "weight_percent": 31}, {"shift_eV": -0.208, "weight_percent": 25}]}, "gap_between_the_cell's_filled_and_empty_bands_at_the_k_points_run_eV": 1.28, "impurity_bands_in_the_gap": [{"mean_eV": 2.59, "range_eV": [1.72, 2.88], "filled_percent": 100, "on_the_dopant_percent": 31, "on_its_neighbours_percent": 48, "can_hold_electrons": 2}], "dopant's_own_levels": [{"shell": "s", "lies": "in the gap", "mean_eV": 2.64, "range_eV": [2.16, 2.88], "filled_percent": 100, "on_the_dopant_percent": 31}], "energies_looked_at_eV": [-1.2, 7.7]}, "LAK, a meta-GGA made for gaps and bonding": {"k_mesh": "6×6×6, shifted off Γ", "spin": "It was run without spin.", "outcome": "It gives no free carriers.", "undoped_gap_eV": 1.981, "conduction_edge": {"note": "It isn't well defined, since the dopant spreads its weight over levels that lie well apart.", "split_between": [{"shift_eV": -0.874, "weight_percent": 71}, {"shift_eV": 1.522, "weight_percent": 26}]}, "valence_edge": {"shift_eV": -0.329, "weight_kept_percent": 54, "on_the_dopant_percent": 0.7, "split_between": [{"shift_eV": -0.724, "weight_percent": 8}, {"shift_eV": -0.403, "weight_percent": 30}, {"shift_eV": -0.237, "weight_percent": 24}]}, "gap_between_the_cell's_filled_and_empty_bands_at_the_k_points_run_eV": 0.804, "impurity_bands_in_the_gap": [{"mean_eV": 2.49, "range_eV": [1.44, 2.81], "filled_percent": 100, "on_the_dopant_percent": 31, "on_its_neighbours_percent": 44, "can_hold_electrons": 2}], "dopant's_own_levels": [{"shell": "s", "lies": "in the gap", "mean_eV": 2.57, "range_eV": [2.14, 2.81], "filled_percent": 100, "on_the_dopant_percent": 32}], "energies_looked_at_eV": [-1.2, 7.1]}}, "run_times": ["PBEsol relaxation of a doped cell in VASP, 12 runs (28 to 63 atoms): 49 to 714 s each on 8 vCPUs (AMD EPYC, Intel Xeon).", "r²SCAN relaxation of a doped cell in VASP, 9 runs (28 to 63 atoms): 1,124 to 4,228 s each on 32 vCPUs (AMD EPYC, Intel Xeon).", "r²SCAN relaxation of a doped cell in VASP, 5 runs (28 atoms): 301 to 3,865 s each on 16 vCPUs (AMD EPYC, Intel Xeon).", "r²SCAN relaxation of a doped cell in VASP, 2 runs (28 atoms): 1,306 to 1,393 s each on 8 vCPUs (AMD EPYC, Intel Xeon).", "r²SCAN bands of the doped cell in VASP (28 atoms): 1,697 s on 16 vCPUs (AMD EPYC).", "r²SCAN stress of the doped cell in VASP (28 atoms): 2,176 s on 16 vCPUs (AMD EPYC).", "r²SCAN stress of the undoped cell in VASP (28 atoms): 1,023 s on 16 vCPUs (AMD EPYC).", "r²SCAN bands of the undoped cell in VASP (28 atoms): 723 s on 16 vCPUs (AMD EPYC).", "TASK bands of the doped cell in VASP (28 atoms): 1,485 s on 16 vCPUs (AMD EPYC).", "TASK bands of the undoped cell in VASP (28 atoms): 916 s on 16 vCPUs (AMD EPYC).", "LAK bands of the doped cell in VASP (28 atoms): 843 s on 16 vCPUs (Intel Xeon).", "LAK bands of the undoped cell in VASP (28 atoms): 566 s on 16 vCPUs (AMD EPYC).", "HSE06 bands of the doped cell in VASP (28 atoms): 3,204 s on 32 vCPUs (Intel Xeon).", "HSE06 bands of the undoped cell in VASP (28 atoms): 3,127 s on 32 vCPUs (AMD EPYC)."]}